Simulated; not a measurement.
{"subject": "InGaZnO₄ with Ce on 4% of the Ga sites (4.9×10²⁰ cm⁻³)", "series": ["Dopants on 4% of the Ga sites of InGaZnO₄ (4.9×10²⁰ cm⁻³)", "Ce on Ga in InGaZnO₄"], "host": {"name": "InGaZnO₄", "space_group": "R3m", "conventional_vectors_ang": {"a": [-1.655, 2.867, 0.0], "b": [3.311, 0.0, 0.0], "c": [0.0, 0.0, -25.765]}, "about": "Its lattice was relaxed beforehand in our DFT code, with r²SCAN. It's a crystal with its Ga and Zn in separate layers. Real IGZO has those mixed, and in transistors is mostly amorphous.", "conduction_edge_at": "Γ", "valence_edge_at": "0.33 of the way from Γ to Z"}, "cell": {"about": "One neutral dopant in a periodic cell with the undoped lattice, so the dopants form an ordered array, all of them substitutional, with no pairs, clusters or compensating defects. It doesn't show whether so much can be dissolved, or how much of it would be active in a real sample. In particular, one neutral dopant can't form a negative DX centre by taking another's electron.", "formula": "Zn25In25Ga24O100Ce", "nearest_dopants_apart_ang": 12.8, "vectors_ang": [[0.0, -9.557, -8.588], [8.277, -4.779, 8.588], [-8.277, -4.779, 8.588]]}, "structure": {"method": "r²SCAN in VASP 6.6.1 (our patched build), on a k-mesh of 3×3×3, through Γ, with our own optimiser. PBEsol first relaxed 6 starts with no symmetry in a cell of 63 atoms: the dopant on its site, with its neighbours moved out or in, with a bond broken in either of two ways, and shaken. r²SCAN then relaxed the lowest few there, each with the symmetry that it nearly had, and the best once more with no symmetry and a bond stretched. The lowest, and up to three others that might be lower at this concentration, were then relaxed in this cell. A form with less symmetry is taken only if it's lower by about 0.03 eV. In r²SCAN, a dopant whose valence differs from the replaced atom's began with a moment, and unless one is given lost it, or was lower without it. A hybrid's own relaxation, which wasn't run, might trap a carrier that this leaves free.", "site": "Ga site, beside 5 O", "point_group": "3m", "keeps_the_site's_symmetry": true, "dopant's_move_ang": 0.07, "bonds_ang": ["O 2.185", "O 2.185", "O 2.185", "O 2.208", "O 2.213"], "moment_bohr_magnetons": 0.59, "the_replaced_atom's_bonds_ang": ["O 1.911", "O 1.911", "O 1.911", "O 1.954", "O 1.971"], "atoms_near_the_dopant_ang": ["Ce 0.000 0.000 0.000", "O -1.892 1.092 0.045", "O 1.892 1.092 0.045", "O 0.000 -2.185 0.045", "O 0.000 0.000 -2.208", "O 0.000 0.000 2.213", "Zn -1.743 1.006 -2.535", "Zn 1.743 1.006 -2.535", "Zn 0.000 -2.013 -2.535", "Ga 3.406 -0.004 0.082", "Ga -3.406 -0.004 0.082", "Ga -1.706 -2.948 0.082", "Ga 1.706 -2.948 0.082", "Ga 1.700 2.952 0.082", "Ga -1.700 2.952 0.082", "In -1.682 0.971 3.189", "In 1.682 0.971 3.189", "In 0.000 -1.942 3.189", "O -3.316 -1.915 0.054", "O 3.316 -1.915 0.054", "O 0.000 3.829 0.054", "O 3.331 -0.016 -1.910", "O -3.331 -0.016 -1.910", "O -1.679 -2.877 -1.910", "O 1.679 -2.877 -1.910", "O 1.652 2.893 -1.910", "O -1.652 2.893 -1.910", "O 3.313 -0.007 2.046", "O -3.313 -0.007 2.046", "O -1.663 -2.865 2.046", "O 1.663 -2.865 2.046", "O 1.650 2.873 2.046", "O -1.650 2.873 2.046"]}, "lattice_strain": {"method": "r²SCAN in VASP 6.6.1 (our patched build): the doped cell's stress, less the undoped cell's and corrected for the plane waves' cutoff and the forces left on its atoms, over the host's stiffness. This is the strain that would free the cell, to first order, averaged over the dopant's orientations. It includes the free carriers' own effect. The bands below are at the undoped lattice, and the gap's further change is the undoped host's under this strain, in r²SCAN.", "known_error": "Against measured lattices, for 17 dopants in Si, Ge, diamond, GaAs, GaSb and two oxides, the median error in the strain over the dopants' density was 0.25 Å³, or 9%, with every sign right, which passed our check. In those oxides, Nb's in SrTiO₃ was 1% too large, and Sn's in In₂O₃ 37% too small. It has no layered host.", "mean_linear_strain_percent": 0.304, "by_axis_percent": {"across c": 0.309, "along c": 0.293}, "linear_strain_over_the_dopants'_density_ang3": 6.19, "gap's_further_change_eV": -0.035}, "bands": {"method": "Each method is a self-consistent run in VASP 6.6.1 (our patched build) on the structure above, with a Gaussian smearing of 0.08 eV and no spin–orbit coupling. Our own script unfolds its orbitals by projecting them on the host's Bloch states. A doped cell's band edge is where most of the weight of the host's edge state has gone, so the dopant's own states may lie in the gap beyond it. Where the dopant splits degenerate states, an edge or valley is the mean of those that fold onto one k-point of the cell. Changes are from the same cell with no dopant, and an edge's own shift is against the mean potential at the cores of the host's atoms beyond the dopant's neighbours. A share on an atom is that of the weight within all the atoms' spheres. Carriers count as free where over half of their orbital (or 35%, if that gives a whole number of them) lies on the host's few states nearest the edge, or nearly all on its nearest dozen, and the edge itself holds some. Two filled orbitals that share one such state evenly count as one. The plane waves reach 430 eV, with the PAW files Ce_GW, Ga_d_GW, In_d_GW, O_GW and Zn_GW. The array folds host states near the conduction edge onto each other, and the dopant's self-consistent potential mixes them. The scattering potential is the root-mean-square matrix element between those that first become nearly level, about 0.80 eV from the edge and 0.50 Å⁻¹ apart, times the cell's volume. Where a second band is nearly level at the same wavevector, the mean includes the element with it too, which may be zero by symmetry. In the Born approximation the rate of scattering between them goes as its square. It isn't a mobility, and says nothing of scattering between other states. It's left out where the dopant mixes them strongly with further levels. Levels are from the doped cell's valence edge, and their ranges are over the k-points that were run. The dopant's own are the states with over a quarter of their weight on it, within the energies that were looked at.", "known_error": "Which of a dopant's carriers are bound, and its own levels, weren't checked against measurements, and one dopant in a cell can't be a mixture of charge states. Mo on 6.25% of In₂O₃'s In sites has no free electrons here in HSE06, though measured Mo-doped films have 2 to 5×10²⁰ cm⁻³. In our tests on F in ZnO and Al in Si, a cutoff of 620 eV with finer grids moved the meta-GGAs' change of gap, Fermi level and mass by at most 1%. For Al in 54 atoms of Si, a finer k-mesh moved HSE06's by 3%, 1% and under 1%. The array's shape matters. For 147 dopants in two shapes of cell, scaled to one concentration, r²SCAN's change of gap differed by a median of 0.012 eV (28% of it), and for one in ten by over 0.04 eV, or more than its own size. ", "LAK, a meta-GGA made for gaps and bonding": {"k_mesh": "3×3×3, through Γ", "spin": "It was started with a moment, and the array's moments are all parallel. An edge's level is the two spins' mean.", "outcome": "The dopant mixes so strongly with the host's conduction band that its electrons are neither clearly free nor clearly bound, so they are given no number, Fermi level or mass.", "moment_bohr_magnetons": {"cell": 0.71, "in_the_dopant's_sphere": 0.64, "in_its_neighbours'": -0.03}, "undoped_gap_eV": 1.98, "gap_change_eV": 0.045, "conduction_edge": {"shift_eV": 0.046, "weight_kept_percent": 87, "on_the_dopant_percent": 4.8, "split_in_the_majority_spin_between": [{"shift_eV": 0.033, "weight_percent": 87}, {"shift_eV": 0.457, "weight_percent": 10}], "minority_spin_over_majority_eV": 0.027}, "valence_edge": {"shift_eV": 0.001, "weight_kept_percent": 98, "on_the_dopant_percent": 0.1, "minority_spin_over_majority_eV": 0.0}, "scattering_potential_for_electrons_eV_ang3": 91.0, "dopant's_own_levels": [{"shell": "f", "lies": "in the conduction band", "spin": "majority", "mean_eV": 2.36, "range_eV": [2.31, 2.38], "filled_percent": 81, "on_the_dopant_percent": 86}, {"shell": "f", "lies": "in the conduction band", "spin": "majority", "mean_eV": 3.57, "range_eV": [3.47, 3.92], "filled_percent": 0, "on_the_dopant_percent": 90}, {"shell": "f", "lies": "in the conduction band", "spin": "minority", "mean_eV": 4.15, "range_eV": [3.86, 4.87], "filled_percent": 0, "on_the_dopant_percent": 85}, {"shell": "f", "lies": "in the conduction band", "spin": "majority", "mean_eV": 4.94, "range_eV": [4.94, 4.94], "filled_percent": 0, "on_the_dopant_percent": 95}], "energies_looked_at_eV": [-1.2, 5.5]}, "no_result": {"r²SCAN": "One of its runs crashed, or ran out of time or memory.", "TASK": "One of its runs crashed, or ran out of time or memory.", "HSE06": "It wasn't run in this cell."}}, "run_times": ["PBEsol relaxation of a doped cell in VASP, 6 runs (63 atoms): 652 to 2,122 s each on 8 vCPUs (AMD EPYC, Intel Xeon).", "r²SCAN relaxation of a doped cell in VASP, 10 runs (63 to 175 atoms): 1,815 to 38,017 s each on 32 vCPUs (AMD EPYC, Intel Xeon).", "the doped cell's bands in VASP, with no result as it passed its time limit, 4 runs: 43,204 s each on 32 vCPUs (AMD EPYC, Intel Xeon).", "LAK bands of the doped cell in VASP (175 atoms): 17,112 s on 32 vCPUs (AMD EPYC).", "LAK bands of the undoped cell in VASP (175 atoms): 4,110 s on 32 vCPUs (AMD EPYC).", "r²SCAN stress of the doped cell in VASP (175 atoms): 34,351 s on 32 vCPUs (AMD EPYC).", "r²SCAN stress of the undoped cell in VASP (175 atoms): 6,287 s on 32 vCPUs (AMD EPYC)."]}